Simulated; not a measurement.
{"formula": "SrMgF4", "space_group": "P2_1", "property": "the gap in a hybrid made for molecules, with unscreened exchange at long range", "method": {"name": "a long-range corrected hybrid, starting from the crystal as relaxed in r²SCAN", "program": "dft", "settings": {"hybrid": "LC-wPBE"}, "run_in": "LC-ωPBE", "as_run": ["The DFT code calculated the crystal as relaxed in r²SCAN, with no atom moved, in LC-ωPBE, which has no exact exchange at short range and 100% at long range, on PBE."], "in_general": "CAM-B3LYP (Yanai et al., 2004) and LC-ωPBE (Vydrov and Scuseria, 2006) lack a crystal's screening. Spin–orbit coupling and zero-point motion are left out. Allowing for those, in our tests CAM-B3LYP's gaps were 1 to 3 eV too wide in semiconductors and main-group oxides, and LC-ωPBE's 4 to 5, reaching 5 and 7 with partly filled d shells. CAM-B3LYP was within about 1 eV in alkali halides and alkaline-earth fluorides. The DFT code gives the levels and the moments. Our own scripts find the band edges, taking levels between the k-mesh's points from a like hybrid of shorter range."}, "notes": ["The DFT code calculated the crystal as relaxed in r²SCAN, with no atom moved, in LC-ωPBE, which has no exact exchange at short range and 100% at long range, on PBE."], "structure": {"cell": {"a": 7.473, "b": 16.888, "c": 7.801, "beta": 105}, "sites": [["Sr", "2a", 0.1576, 0, 0.1632], ["Sr", "2a", 0.1521, 0.67, 0.6604], ["Sr", "2a", 0.1681, 0.3349, 0.6652], ["Sr", "2a", 0.1821, 0.6799, 0.1679], ["Sr", "2a", 0.2151, 0.0187, 0.683], ["Sr", "2a", 0.2318, 0.3542, 0.1828], ["Mg", "2a", 0.3263, 0.8596, 0.4563], ["Mg", "2a", 0.3262, 0.8571, 0.9559], ["Mg", "2a", 0.3319, 0.1936, 0.9598], ["Mg", "2a", 0.3387, 0.1927, 0.4557], ["Mg", "2a", 0.3383, 0.5245, 0.4621], ["Mg", "2a", 0.3428, 0.5251, 0.9584], ["F", "2a", 0.0892, 0.9198, 0.8712], ["F", "2a", 0.0958, 0.5839, 0.3864], ["F", "2a", 0.0984, 0.9248, 0.4287], ["F", "2a", 0.1006, 0.2591, 0.9276], ["F", "2a", 0.113, 0.2598, 0.3744], ["F", "2a", 0.1118, 0.5888, 0.9134], ["F", "2a", 0.16, 0.7656, 0.4276], ["F", "2a", 0.171, 0.1002, 0.4007], ["F", "2a", 0.172, 0.4334, 0.9029], ["F", "2a", 0.177, 0.0989, 0.9388], ["F", "2a", 0.2124, 0.4256, 0.446], ["F", "2a", 0.2091, 0.756, 0.9098], ["F", "2a", 0.275, 0.1906, 0.6921], ["F", "2a", 0.2763, 0.859, 0.1942], ["F", "2a", 0.3372, 0.5467, 0.7099], ["F", "2a", 0.3495, 0.507, 0.2118], ["F", "2a", 0.3821, 0.8705, 0.7192], ["F", "2a", 0.3841, 0.2072, 0.2193], ["F", "2a", 0.4206, 0.9723, 0.4557], ["F", "2a", 0.4237, 0.9681, 0.0051], ["F", "2a", 0.4312, 0.3054, 0.9497], ["F", "2a", 0.4344, 0.634, 0.4464], ["F", "2a", 0.4515, 0.2982, 0.5249], ["F", "2a", 0.4521, 0.63, 0.0381]], "relaxed_in": "r²SCAN", "starting_structure": "a measured one from the Crystallography Open Database"}, "values": {"band_gap_by_LC-ωPBE_in_eV": 14.8}, "notes_on_the_results": {"notes": ["Band gap (LC-ωPBE): 14.80 eV, direct, at Γ. r²SCAN's own gap is 7.72 eV, and direct."]}, "run_times": {"this_calculation": ["LC-ωPBE single point (72 atoms, 6 k-points): 4.6 min on 32 vCPUs (AMD EPYC).", "The DFT code, double-range-separated hybrid single point with band energies (72 atoms, 6 k-points, bands at 6 k-points): 7.8 min on 32 vCPUs (AMD EPYC).", "Together these used 6.6 vCPU-hours."]}}